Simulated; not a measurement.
{"formula": "Cs2Ni2US4", "space_group": "C2/m", "property": "relaxed structure and formation energy", "method": {"name": "r²SCAN", "program": "dft", "known_error": "On compounds of Pa to Cm in our tests, with or without rVV10, it missed over 50 measured formation enthalpies by 0.07 to 0.08 eV per atom and 147 volumes by 2.2% on average. Its competing phases and elements may have used any of our builds. Put on one zero, their energies agreed within 0.13 meV per atom in nine of ten, but about one magnetic run in fifty ended in another state."}, "notes": ["A learned potential took the relaxation's first steps, and DFT finished it. No distortion of lower symmetry was looked for, except any that an order of spins or orbitals brings, so the crystal may be unstable against one.", "The values with spin–orbit coupling rest on a further run, with no atom moved and the spins started along c. All the others leave it out. With Pa to Cm we haven't tested the coupling's effect on the formation energy against measurement, and it can differ much between functionals and between programs.", "The hull is built from a list of measured and predicted phases of these elements, in the same method. Most of those were relaxed by a learned potential and then loosely by DFT, which in a few left the potential's cell as it was.", "In our tests the cohesive energies of 22 transition metals missed by 0.4 eV per atom on average, and a compound carries its elements' errors in proportion.", "In our tests the cohesive energies of Th to Cm missed by up to 1 eV per atom.", "The states at the Fermi level are averaged over about 0.1 eV.", "A label such as S1 counts that element's sites, in the structure's order.", "The formation energy is relative to bcc Cs, ferromagnetic fcc Ni, α-U and orthorhombic S₈.", "Our list of phases has no other structure of this formula, so none was compared.", "A partly filled 5f shell has several states in r²SCAN, and a calculation can end in one that is up to 0.1 eV per atom above the lowest, with another gap and another ranking of the magnetic orders. In our tests, r²SCAN's volumes for metals with moments on uranium ran from 4% too small to 7% too large.", "The moments on uranium are the spins alone, without the orbital moment, which opposes the spin and is usually as large or larger. The real moments on uranium, and their order, may be quite different, and in many such metals they vanish.", "Uranium has no stable isotope, so this crystal is radioactive.", "DFT can miss strong correlation in the 5f bands of uranium, so the real states at the Fermi level may be quite different.", "r²SCAN can give a metal moments that are too large, or that the real one lacks, and can choose the wrong order."], "caution": "Some of these results are doubtful; see the notes after them.", "structure": {"cell": {"a": 14.422, "b": 3.956, "c": 8.129, "beta": 108.41}, "sites": [["Cs", "4i", 0.1405, 0, 0.5598], ["Ni", "4i", 0.3167, 0, 0.0129], ["U", "2a", 0, 0, 0], ["S", "4i", 0.1957, 0, 0.1393], ["S", "4i", 0.4725, 0, 0.2118]], "relaxed_in": "r²SCAN", "before_relaxation": {"source": "a calculated one from the Alexandria database", "space_group": "C2/m", "cell": {"a": 14.099, "b": 3.89, "c": 8.223, "beta": 107.83}, "sites": [["Cs", "4i", 0.1421, 0, 0.5673], ["Ni", "4i", 0.3218, 0, 0.0151], ["U", "2a", 0, 0, 0], ["S", "4i", 0.1943, 0, 0.138], ["S", "4i", 0.4772, 0, 0.2119]]}}, "values": {"formation_energy_eV_per_atom": -1.257, "energy_above_hull_meV_per_atom": 34, "cohesive_energy_eV_per_atom": 4.36, "band_gap_eV": 0.0, "states_at_fermi_level_per_eV_per_atom": 0.45, "unenhanced_sommerfeld_coefficient_mJ_per_K2_per_mol_of_atoms": 1.05, "density_g_per_cm3": 5.66, "volume_Å3_per_atom": 24.45, "magnetic_order": "ferrimagnetic", "kind_of_order_is_decided_in_this_method": false, "net_moment_μB_per_formula_unit": 0.0, "formation_energy_with_spin_orbit_eV_per_atom": -1.258, "band_gap_with_spin_orbit_eV": 0.0, "states_at_fermi_level_with_spin_orbit_per_eV_per_atom": 0.5, "dimensions_of_bonding": 3, "is_polar": false, "nearest_neighbours_Å": {"Ni–S": 2.29, "U–S": 2.69, "Cs–S": 3.44}, "neighbours": {"Cs": "7 S at 3.44 to 3.75 Å and 1 Ni at 3.76 Å", "Ni": "4 S (1 at 2.29, 2 at 2.31 and 1 at 2.32 Å) and 2 Ni at 2.72 Å [NiS₄ tetrahedron, angles 106 to 118°]", "U": "6 S (2 at 2.69 and 4 at 2.73 Å) [US₆ octahedron, angles 86 to 94°]", "S1": "3 Ni (1 at 2.29 and 2 at 2.31 Å), 1 U at 2.69 Å and 3 Cs (2 at 3.44 and 1 at 3.75 Å)", "S2": "1 Ni at 2.32 Å, 2 U at 2.73 Å and 4 Cs (2 at 3.45 and 2 at 3.67 Å)"}, "shortest_distances_of_other_pairs_Å": {"Ni–U": 3.33, "Cs–Cs": 3.86, "U–U": 3.96}, "lowest_mixture_of_other_formulas": [{"formula": "CsNiUS3", "space_group": "Cmcm", "share_of_atoms": 0.444, "formation_energy_eV_per_atom": -1.498, "structure_is_from": "OQMD"}, {"formula": "Cs3US4", "space_group": "P2/c", "share_of_atoms": 0.296, "formation_energy_eV_per_atom": -1.604, "structure_is_by_analogy": true}, {"formula": "Cs2Ni3S4", "space_group": "P6_3/mmc", "share_of_atoms": 0.167, "formation_energy_eV_per_atom": -0.901, "structure_is_from": "the Materials Project"}, {"formula": "Ni", "share_of_atoms": 0.093}], "energy_above_that_mixture_meV_per_atom": 34}, "notes_on_the_results": {"notes": ["Another order lies about as low in the rougher runs, and the net moment is small, so the kind of order isn't decided.", "Through its 4 S, Ni shares edges with 2 Ni and 2 U, and corners with 2 Ni (Ni–S–Ni 118°) and 1 U. Through its 6 S, U shares edges with 4 Ni and 2 U, and corners with 2 Ni. That count leaves out Cs."]}, "run_times": {"relaxation_and_ground_state": ["The learned potential PET-OMat, first guess at the structure, which DFT may not use (9 atoms): 7 s on 4 vCPUs (AMD EPYC).", "r²SCAN single point (9 atoms, 60 k-points, spin-polarised): 54 s on 4 vCPUs (Intel Xeon).", "r²SCAN single point (18 atoms, 80 k-points, spin-polarised, light settings): 33 s on 16 vCPUs (AMD EPYC).", "r²SCAN relaxation (9 atoms, 200 k-points, spin-polarised, 7 steps): 97 s on 16 vCPUs (AMD EPYC).", "r²SCAN single point, 4 runs (9 atoms, 144 k-points, light settings): from 20 s to 34 s (both of those: spin-polarised) on 4 vCPUs (Intel Xeon), summing to 1.8 min.", "r²SCAN single point, 11 runs (spin-polarised): from 6 s (9 atoms, 160 k-points, light settings) to 42 s (9 atoms, 432 k-points) on 16 vCPUs, summing to 2.9 min.", "r²SCAN single point with band energies, 3 runs (9 atoms, 432 k-points, spin-polarised): from 13 s (bands at 11 k-points) to 28 s (bands at 44 k-points) on 16 vCPUs, summing to 68 s.", "r²SCAN single point with density of states (9 atoms, 96 k-points, 768-point k-mesh for the density of states, spin-polarised): 13 s on 16 vCPUs (AMD EPYC).", "r²SCAN+SOC single point with density of states (9 atoms, 96 k-points, 768-point k-mesh for the density of states): 98 s on 16 vCPUs (Intel Xeon).", "Together these used 2.3 vCPU-hours."]}}